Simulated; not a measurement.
{"step": "cyclo[CH(SiCl2)CHCHCHCH]* → cyclo[CH(SiCl)CHCHCHCH]* + Cl*", "face": "hexagonal MoSi₂(10-11)", "about": "Part of a network of reactions for the thermal atomic layer deposition of MoSi2 on itself. The slab was cut from the crystal at rev-vdW-DF2's lattice (a = 4.612, c = 6.600 Å), and is 6.8 Å thick, with its lowest 45% of atoms held and Si outermost. In rev-vdW-DF2 it had the lowest surface energy, by only 0.7%, of 24 endings of 6 low-index faces that aren't polar, each in its smallest cell, at chemical potentials midway between those of the film's equilibria with its two neighbouring solids. In rev-vdW-DF2's tests of this slab with Cl, CO and an adatom, a finer k-mesh than the energies' moved an energy of adsorption by up to 0.02 eV (1.5%), a wider cell (where the site was the same) by 0.02 eV (1.3%), and more held layers by 0.03 eV (2.0%), where the percentages are of those energies' mean size. The solid MoSi2 of a cycle's reactions is the usual form, against which this one's static energy is +0.028 eV an atom in rev-vdW-DF2. The film is taken to be this form of the crystal, though it may grow in another, or be amorphous.", "method": "Plane-wave PAW DFT in our DFT code. rev-vdW-DF2 made the structures and vibrations, from starts that learned potentials proposed, and r²SCAN+rVV10, optB88-vdW and RPBE are single points on those structures. optB88-vdW is close kin to rev-vdW-DF2, so their agreement shows little, and RPBE has no dispersion, so it binds large fragments too weakly. A star marks what is adsorbed. Each fragment is alone in its cell on a clean face, where a film that grows is crowded and rough. Energies are electronic, with no zero-point energy unless they say so. The slab is Mo18Si42, with its lowest 27 atoms held, in a cell of 1.07 nm² by 22.5 Å, with a dipole correction. Its k-mesh is 2×2 shifted for structures and 3×3 for energies, which are extrapolated from a Gaussian smearing of 0.2 eV. Each energy had a search for lower electronic states. rev-vdW-DF2's also tested for a magnet, and the other methods have spin only where it found one. Wavenumbers are with the slab held still, so by the reduced mass the stretch of a bond to one of its atoms is too low, by up to about half where that atom is much the lighter. Reactants and products are each at their lowest found, and apart, from runs that aren't among those timed here. Atoms count as bonded within 1.22 times the sum of their covalent radii plus 0.1 Å, and hollows of different stacking aren't told apart.", "search": "The learned potential PET-MAD began 18 scans and 40 guesses with the bonds half made, and refined the lowest, which it also tried at 24 other places. Another learned potential climbed from 32 copies of the lowest tops. DFT tried 2 of the lowest paths, and a lower one may exist. Moves between sites and conformers are taken to be faster than the step. One calculator jumped between all these structures, which is the likely cause of any warning on its trajectory's energy.", "known_errors": ["Against 15 barriers of small molecules on Ru, Rh, Ir and NiAl, derived from measurements (three are those of functionals that match molecular beams, one of them RPBE), the mean absolute error was 0.41 eV (46% of the mean size) in rev-vdW-DF2, 0.50 (55%) in r²SCAN+rVV10, 0.35 (39%) in optB88-vdW and 0.16 (18%) in RPBE. On average rev-vdW-DF2 put the 7 from the gas 0.56 eV (77%) too low, the 5 splittings on the surface 0.29 eV (31%) too low and the 3 recombinations 0.28 eV (22%) too high. In rev-vdW-DF2, 29 differences between them of over 0.2 eV (0.87 on average) were 58% off, and 86% had the right sign. So rev-vdW-DF2 missed our pass mark (0.2 eV and 25%, with differences under 50% off and 85% right in sign). RPBE met it. Trends between faces are barely tested. No measured case had a halogen, a precursor or a large ligand, or was on Mo or a silicide.", "A random 162 steps were searched again on PET-MAD alone, about three times as hard and from another seed. In rev-vdW-DF2 its top was over 0.1 eV lower (about 14% of a typical barrier) in 24, and that much higher in 11. Only 10 of the lower ones were converged saddles that lead to the products, and those were at most 0.5 eV lower.", "As a test of the program alone, VASP made r²SCAN+rVV10 single points on the same structures for 1099 steps of smaller fragments without spin. Its barriers differed from our DFT code's by a mean 0.004 eV (0.6% of their mean size), and by at most 0.03."], "outcome": "The top is a saddle that was converged on DFT's forces, with a negative curvature along its mode. DFT relaxations from its two sides gave the structures before and after it. Those could stop at 0.05 eV/Å, so either may be a shelf and no true minimum.", "top_above_the_reactants_eV": {"rev-vdW-DF2": 0.12, "r²SCAN+rVV10": 0.16, "optB88-vdW": 0.15, "RPBE": 0.17, "range": "0.05 eV, 33% of their mean size (0.04 eV without RPBE)"}, "reaction_energy_eV": {"rev-vdW-DF2": -0.37, "r²SCAN+rVV10": -0.49, "optB88-vdW": -0.37, "RPBE": -0.34, "range": "0.15 eV, 38% of their mean size (0.12 eV without RPBE)", "signs": "agree"}, "rates": {"about": "By transition-state theory, at kT/h over the highest in free energy of the top and the two sides, with no tunnelling, diffusion or count of equivalent paths. Where two fragments meet, a constant is per site, and is to be multiplied by both coverages. The adsorbate's atoms vibrate harmonically on a rigid slab, with imaginary modes and those under 50 cm⁻¹ raised to that, which understates the entropy of what is loosely bound.", "°C": [200, 300, 400], "forward": {"rev-vdW-DF2_zero_point_change_to_the_top_eV": -0.02, "rev-vdW-DF2_prefactor_over_the_top_at_300_°C_per_s": "3.3e+12", "log10_rate_constant_per_s": {"rev-vdW-DF2": [11.3, 11.6, 11.7], "r²SCAN+rVV10": [11.0, 11.2, 11.5], "optB88-vdW": [11.1, 11.4, 11.6], "RPBE": [10.8, 11.1, 11.4], "range": [0.5, 0.5, 0.3], "range_without_RPBE": [0.3, 0.4, 0.2]}}, "backward": {"rev-vdW-DF2_zero_point_change_to_the_top_eV": -0.01, "rev-vdW-DF2_prefactor_over_the_top_at_300_°C_per_s": "5.4e+12", "log10_rate_constant_per_s": {"rev-vdW-DF2": [7.5, 8.5, 9.1], "r²SCAN+rVV10": [5.9, 7.1, 8.0], "optB88-vdW": [7.3, 8.3, 9.0], "RPBE": [7.4, 8.4, 9.0], "range": [1.6, 1.4, 1.1], "range_without_RPBE": [1.6, 1.4, 1.1]}}}, "in_rev-vdW-DF2": {"apart": {"cyclo[CH(SiCl2)CHCHCHCH]*": "Si to 1 Mo and 1 Si; C to 1 Si (×2)", "Cl*": "Cl to 1 Mo and 1 Si", "cyclo[CH(SiCl)CHCHCHCH]*": "Si to 1 Mo and 1 Si; C to 1 Si (×2)"}, "along_the_path": {"before": {"eV_against_the_top_on_the_structures_mesh": -0.12, "parting_Cl1–Si2_Å": 2.18, "bonded": "Si to 1 Mo and 1 Si; C to 1 Si (×2)"}, "top": {"eV_against_the_top_on_the_structures_mesh": 0.0, "parting_Cl1–Si2_Å": 2.55, "bonded": "Cl to 1 Si; Si to 1 Mo and 1 Si; C to 1 Si (×2)"}, "after": {"eV_against_the_top_on_the_structures_mesh": -0.22, "parting_Cl1–Si2_Å": 3.9, "bonded": "Cl to 1 Si; Si to 1 Mo and 1 Si; C to 1 Si (×2)"}}, "at_the_top": {"bonds_to_the_slab_Å": {"Cl1–Si(s)": [2.44], "Si2–Mo(s)": [2.47], "Si2–Si(s)": [2.76], "C10–Si(s)": [1.93], "C12–Si(s)": [1.95]}, "own_bonds_Å": {"Cl1–Si2": 2.55, "Si2–Cl3": 2.13, "Si2–C4": 1.92, "C4–C6": 1.5, "C6–C8": 1.34, "C8–C10": 1.5, "C4–C12": 1.55, "C10–C12": 1.55}, "bader_charge_e": -1.58, "bader_charges_e": {"Cl1": -0.64, "Si2": 1.46, "Cl3": -0.74, "C4": -0.59, "C6": -0.04, "C8": -0.05, "C10": -0.6, "C12": -0.58}, "work_function_eV": {"clean": 5.07, "with_it": 4.67}, "d_band_centre_of_the_bonded_atoms_when_clean_eV": -0.1, "largest_move_of_a_slab_atom_Å": 0.25, "wavenumbers_cm-1": "86i 64 87 99 108 127 162 172 191 249 259 318 389 458 491 620 672 730 749 785 877 900 924 986 996 1008 1041 1080 1099 1147 1210 1214 1314 1578 2915 2935 2980 3080 3103", "structure_Å": "Cl1 0.00 0.00 1.64; Si2 0.18 2.52 1.27; Cl3 1.95 2.66 2.44; C4 -1.27 2.72 2.52; H5 -1.00 2.17 3.43; C6 -1.66 4.14 2.81; H7 -0.99 4.84 3.31; C8 -2.91 4.42 2.40; H9 -3.40 5.39 2.51; C10 -3.58 3.25 1.74; H11 -4.53 2.97 2.23; C12 -2.50 2.14 1.78; H13 -2.87 1.21 2.24; Si(s) -0.71 -0.87 -0.52; Mo(s) 0.00 3.09 -1.12; Si(s) -2.08 1.64 -0.06; Si(s) -3.99 3.67 -0.10"}}, "run_times": ["a search for a fragment's poses with the learned potential PET-MAD (73 atoms): 520 s on 16 vCPUs (Intel Xeon).", "a search for a step's saddles with the learned potential PET-MAD (73 atoms): 971 s on 16 vCPUs (Intel Xeon).", "rev-vdW-DF2 search for a saddle and its ends in our DFT code, with the learned potential PET-MAD choosing the steps (73 atoms): 334 s on 16 vCPUs (AMD EPYC).", "rev-vdW-DF2 relaxation of a slab in our DFT code (60 atoms): 35 s on 16 vCPUs (Intel Xeon).", "rev-vdW-DF2 single point on a slab in our DFT code, with a search for lower electronic states, 3 runs (60 to 73 atoms): 17 to 520 s each on 16 vCPUs (AMD EPYC, Intel Xeon).", "r²SCAN+rVV10 single point on a slab in our DFT code, with a search for lower electronic states, 2 runs (60 to 73 atoms): 61 to 78 s each on 16 vCPUs (AMD EPYC).", "optB88-vdW single point on a slab in our DFT code, with a search for lower electronic states, 2 runs (60 to 73 atoms): 36 to 101 s each on 16 vCPUs (Intel Xeon).", "RPBE single point on a slab in our DFT code, with a search for lower electronic states, 2 runs (60 to 73 atoms): 13 to 34 s each on 16 vCPUs (AMD EPYC, Intel Xeon).", "searches for saddles and their ends with a learned potential, and not DFT (73 atoms): 23 s on one shared H100.", "rev-vdW-DF2 force constants of an adsorbate by finite differences in our DFT code, 3 runs (73 atoms): 172 to 467 s each on 16 vCPUs (AMD EPYC, Intel Xeon)."]}